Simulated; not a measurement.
{"formula": "Y4PdIn3", "space_group": "P4/mmm", "property": "plasma frequency and Fermi velocity", "method": {"name": "r²SCAN", "program": "The DFT code and BoltzTraP2 26.3.1", "known_error": "In our tests on 28 metals, its plasma frequencies missed the measured ones by 13% in the median and were mostly too high, most of all in the magnets Fe and FeSn, at 1.7 and 2.6 times the measured."}, "notes": ["BoltzTraP2 interpolated the bands from 693 irreducible k-points. The sums over the Fermi surface are at 300 K, without spin–orbit coupling. The plasma frequency is Drude's, unscreened. All electrons are taken to have one mean free path λ, which isn't calculated. Correlations that make electrons heavier are left out.", "These are the figures of the magnetic order that is given, and can change much with that order."], "caution": "The crystal's structure or ground state is in some doubt; see the notes after the results.", "structure": {"cell": {"a": 3.528, "c": 16.231}, "sites": [["Y", "2g", 0, 0, 0.1055], ["Y", "2g", 0, 0, 0.368], ["Pd", "1c", 0.5, 0.5, 0], ["In", "1d", 0.5, 0.5, 0.5], ["In", "2h", 0.5, 0.5, 0.2378]], "relaxed_in": "r²SCAN", "starting_structure": "a calculated one from the Alexandria database"}, "values": {"plasma_frequency_eV": 3.73, "rms_fermi_velocity_1e5_m_per_s": 5.24, "resistivity_times_mean_free_path_1e-16_ohm_m2": 19.8, "lowest_plasma_frequency_eV": 2.9, "highest_plasma_frequency_eV": 4.08, "resistivity_times_mean_free_path_along_best_axis_1e-16_ohm_m2": 17.0, "resistivity_times_mean_free_path_along_worst_axis_1e-16_ohm_m2": 29.6}, "ground_state": {"method": "r²SCAN", "program": "dft", "energy_above_hull_meV_per_atom": 51, "magnetic_order": "antiferromagnetic", "kind_of_order_is_decided_in_this_method": false}, "notes_on_the_results": {"notes": ["The plasma frequency is 4.08 eV in the ab plane and 2.90 along c, with a root mean square of 3.73. On their own k-mesh, these sums have 0.49 states per eV and atom at the Fermi level.", "The resistivity times λ is 17.0 × 10⁻¹⁶ Ω m² in the ab plane and 29.6 along c, with a harmonic mean of 19.8.", "The remaining notes are on the crystal's structure and ground state.", "The magnetic order is undecided, since the lowest states are too close to rank with confidence. Only some starts reach its moments, and DFT often gives such a metal moments that the real one lacks, so this one's may not be real."]}, "run_times": {"this_property": ["r²SCAN single point with band energies, 7 runs (8 atoms, 484 k-points, spin-polarised): from 21 s (bands at 56 k-points) to 60 s (bands at 320 k-points) on 16 vCPUs (AMD EPYC), summing to 4.8 min.", "BoltzTraP2, band interpolation and Boltzmann transport, 4 runs (8 atoms): from 10 s (12 bands, 56 irreducible k-points) to 15 s (16 bands, 693 irreducible k-points) on 4 vCPUs (AMD EPYC), summing to 50 s.", "Together these used 81 vCPU-minutes."]}}